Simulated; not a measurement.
{"subject": "Diffusion of Zr along the Σ9 (111)/(-1-15)[1-10] asymmetric tilt boundary of Cu (fcc)", "series": ["Solutes and the host's own atoms diffusing along the Σ9 (111)/(-1-15)[1-10] asymmetric tilt boundary of Cu (fcc), in which the moving element changes", "Diffusion of Zr along grain boundaries of Cu (fcc), in which the boundary changes", "Diffusion of Zr along the Σ9 (111)/(-1-15)[1-10] asymmetric tilt boundary of metals, in which the host changes"], "method": "Plane-wave PAW r²SCAN, at a cutoff of 450 eV, with no spin–orbit coupling, zero-point energy, tunnelling or entropy. The periodic cell has 216 sites and one defect, 7.6 Å from its images. Its size is fixed, as are the atoms at its second boundary, 13.3 Å away on one side and 11.8 Å on the other side. The perfect crystal's cell has 108 sites, and meshes that are about as dense. A learned potential proposed the defect's forms and the hops between them, some of several atoms at once, within about 4.5 Å of the boundary. An optimiser of ours then relaxed on r²SCAN's forces the forms that might be lowest, and the forms and saddles of the lowest routes, aiming at 0.03 eV/Å, on 3 k-points and with a Gaussian smearing of 0.25 eV. Those runs had no spin. It passed by those of the host's hops that the potential, corrected by the case's DFT results, put about 0.3 eV or more under their route's top. For some lesser hop it found only a path that stays under the route's top, and no saddle. Hops in which atoms pass from site to site in a ring round the cell were left out. Each relaxed hop was traced from end to end, in steps that move no atom by more than about 1 Å, so a short one may have no points but its ends and its top. No frequencies were calculated. Each energy is a single point on 24 k-points, with a search for lower electronic states, extrapolated from a smearing of 0.15 eV. There the program solves a few k-points and interpolates to the rest, and the search's trials take a coarser mesh. The other methods are such single points on r²SCAN's deciding structures, on 24 k-points, scaled to their own volume of Cu: PBEsol (360 eV, lengths × 0.9964) and RPBE (360 eV, lengths × 1.0269). Lengths, charges and moments are r²SCAN's. A route is a chain of hops that carries Zr on without end, at least partly along the named direction, and its migration barrier is its highest point over that defect's lowest form. A guest and its vacancy or extra atom travel together, within about half the cell's width, so routes on which they part are left out. Each activation energy counts from the lowest state in its own cell, so where the boundary binds the mover it can have a higher one than the crystal and still carry more. An activation energy adds the cost of forming that defect from the lowest state of Zr in the same cell, with the host's atoms taken from or given to the perfect crystal.", "known_errors": "In random cases without a gap, a second search, twice as hard and on another potential, changed the easiest direction's value by 0.03 eV on average (2% of the mean value), and by over 0.1 eV in 4 of 32, and the other direction's by 0.02 eV on average (1% of the mean value), and by over 0.1 eV in 3 of 32. In tests, mostly of metals' grain boundaries, a new search in a cell of about twice the area changed the easiest direction's value by 0.15 eV on average (8% of the mean value), and by over 0.1 eV in 7 of 12, and the other direction's by 0.13 eV on average (6% of the mean value), and by over 0.1 eV in 3 of 11. One ordered boundary or interface at 0 K isn't a real one, which is more disordered and has many routes.", "lab_check": "This sort missed its lab check, of activation energies in metals. Differences between guests in one metal were off by 0.41 eV, or 148% of their measured size. Differences between metals' self-diffusion were off by 0.50 eV, or 54% of their measured size. Most guests' measurements are of the triple product, which includes segregation, and were compared with the route's top over the guest in the perfect crystal. The median of three of our higher-energy boundaries stood for a polycrystal. Each was taken in its easiest direction, though a real polycrystal needs the harder ones too.", "clean_boundary": {"method": "r²SCAN", "crystal": "fcc", "sigma": 9, "disorientation_deg": 38.94, "energy_J_m2": 0.731, "excess_volume_A": 0.14, "work_of_separation_J_m2": 2.71, "roomiest_hole_radius_A": 1.91, "roomiest_hole_radius_in_the_bulk_A": 1.79, "repeat_in_coincidence_cells": 2, "found_by": "A search of 11,649 trials on interatomic potentials, ranked by the learned PET-MAD, varied the grains' slide, the boundary's number of atoms and its repeat, at the crystal's composition. r²SCAN relaxed the lowest candidates, and this is the lowest of those that ended soundly, or the simplest that ties with it. Another form lies within 3% of its energy. A candidate whose thin grains transformed to their middles fell lower, so this form is metastable in this cell."}, "doubts": ["Some of these results are doubtful; see the notes after them."], "in_the_perfect_crystal": [{"defect": "Zr on a site", "searched": {"PET-MAD": {"starts": 5, "forms": 1}, "r²SCAN": {"forms": 1}}, "forms": [{"form": "A", "Zr": {"neighbours_A": {"Cu": [2.63, 2.63, 2.63, 2.63, 2.63, 2.63, 2.63, 2.63, 2.63, 2.63, 2.64, 2.64]}, "next_atom_beyond_those_A": 3.56, "Voronoi_volume_A3": 12.9, "from_the_nearest_Cu_site_A": 0.0, "Bader_charge_e": 1.51}, "over_the_lowest_form_eV": {"r²SCAN": 0.0}}], "lowest_form_over_the_lowest_state_of_Zr_here_eV": {"r²SCAN": 0.0, "PBEsol": 0.0, "RPBE": 0.0}}, {"defect": "Zr in place of Cu, with one Cu vacancy", "searched": {"PET-MAD": {"starts": 20, "forms": 6, "paths": 9}, "r²SCAN": {"forms": 2, "paths": 2}}, "forms": [{"form": "A", "Zr": {"neighbours_A": {"Cu": [2.57, 2.57, 2.57, 2.57, 2.64, 2.64, 2.74, 2.74, 2.74, 2.74, 2.83]}, "next_atom_beyond_those_A": 3.25, "Voronoi_volume_A3": 14.6, "from_the_nearest_Cu_site_A": 0.35, "Bader_charge_e": 1.55}, "emptiest_Cu_site_before_it_was_emptied": {"neighbours_A": {"Cu": [2.53, 2.53, 2.53, 2.53, 2.53, 2.53, 2.53, 2.53, 2.53, 2.53, 2.53, 2.53]}, "next_atom_beyond_those_A": 3.58, "Voronoi_volume_A3": 11.4}, "nearest_atom_to_that_site_now_A": 2.18, "Zr_to_that_A": 2.18, "over_the_lowest_form_eV": {"r²SCAN": 0.0}}, {"form": "B", "Zr": {"neighbours_A": {"Cu": [2.62, 2.63, 2.63, 2.63, 2.63, 2.63, 2.63, 2.64, 2.64, 2.64, 2.65, 2.65]}, "next_atom_beyond_those_A": 3.54, "Voronoi_volume_A3": 12.9, "from_the_nearest_Cu_site_A": 0.03, "Bader_charge_e": 1.51}, "emptiest_Cu_site_before_it_was_emptied": {"neighbours_A": {"Cu": [2.53, 2.53, 2.53, 2.53, 2.53, 2.53, 2.53, 2.53, 2.53, 2.53, 2.53, 2.53]}, "next_atom_beyond_those_A": 3.58, "Voronoi_volume_A3": 11.4}, "nearest_atom_to_that_site_now_A": 2.42, "Zr_to_that_A": 4.36, "over_the_lowest_form_eV": {"r²SCAN": 0.24}}], "lowest_form_over_the_lowest_state_of_Zr_here_eV": {"r²SCAN": 0.86, "PBEsol": 0.96, "RPBE": 0.81}, "main_hops": [{"hop": 1, "between_forms": ["A", "A"], "atoms_that_move_A": [["Zr", 1.84]], "Zr_at_the_top": {"neighbours_A": {"Cu": [2.49, 2.49, 2.5, 2.5, 2.8, 2.81, 2.81, 2.81]}, "next_atom_beyond_those_A": 3.27, "Voronoi_volume_A3": 15.7, "Bader_charge_e": 1.59}, "top_over_its_two_ends_eV": {"r²SCAN": [0.28, 0.28]}, "top_over_the_lowest_form_eV": {"r²SCAN": 0.28}}, {"hop": 2, "between_forms": ["A", "B"], "atoms_that_move_A": [["Cu", 2.4]], "Cu_at_the_top": {"neighbours_A": {"Cu": [2.33, 2.34, 2.35, 2.35]}, "next_atom_beyond_those_A": 2.7, "Voronoi_volume_A3": 14.4, "Bader_charge_e": -0.0}, "top_over_its_two_ends_eV": {"r²SCAN": [0.7, 0.45]}, "top_over_the_lowest_form_eV": {"r²SCAN": 0.7}}], "lowest_route_in_any_direction": {"hops_in_a_repeat": 7, "repeat_A": 2.53, "highest_hop": 2, "migration_barrier_eV": {"r²SCAN": 0.7, "PBEsol": 0.71, "RPBE": 0.58}}}, {"defect": "Zr as an interstitial, or on a site beside an interstitial Cu atom", "not_calculated": "The learned potential put this defect's forms, and any routes that it found, over 1 eV above another's."}], "at_the_boundary": [{"defect": "Zr on a site", "searched": {"PET-MAD": {"starts": 42, "forms": 26}, "r²SCAN": {"forms": 1}}, "forms": [{"form": "A", "Zr": {"height_A": 1.06, "neighbours_A": {"Cu": [2.59, 2.59, 2.64, 2.64, 2.73, 2.73, 2.74, 2.74, 2.84, 2.84, 2.86, 2.87, 2.93, 3.04]}, "next_atom_beyond_those_A": 3.83, "Voronoi_volume_A3": 14.1, "from_the_nearest_Cu_site_A": 0.16, "Bader_charge_e": 1.56}, "over_the_lowest_form_eV": {"r²SCAN": 0.0}}], "lowest_form_over_the_lowest_state_of_Zr_here_eV": {"r²SCAN": 0.0, "PBEsol": 0.0, "RPBE": 0.0}}, {"defect": "Zr in place of Cu, with one Cu vacancy", "searched": {"PET-MAD": {"starts": 292, "forms": 254, "paths": 376}, "r²SCAN": {"forms": 32, "paths": 14, "further_tops_looked_at": 20}}, "forms": [{"form": "A", "Zr": {"height_A": 0.23, "neighbours_A": {"Cu": [2.54, 2.67, 2.68, 2.76, 2.77, 2.86, 2.86, 2.91, 2.92, 2.96, 2.97, 3.01]}, "next_atom_beyond_those_A": 3.26, "Voronoi_volume_A3": 16.1, "from_the_nearest_Cu_site_A": 1.06, "Bader_charge_e": 1.65}, "emptiest_Cu_site_before_it_was_emptied": {"height_A": 1.55, "neighbours_A": {"Cu": [2.4, 2.47, 2.47, 2.52, 2.52, 2.53, 2.53, 2.53, 2.56, 2.57, 2.57]}, "next_atom_beyond_those_A": 3.41, "Voronoi_volume_A3": 11.8}, "nearest_atom_to_that_site_now_A": 1.36, "Zr_to_that_A": 1.36, "over_the_lowest_form_eV": {"r²SCAN": 0.0}}, {"form": "B", "Zr": {"height_A": 0.79, "neighbours_A": {"Cu": [2.66, 2.67, 2.67, 2.67, 2.7, 2.71, 2.81, 2.81, 2.91, 2.94, 2.94, 3.23, 3.24, 3.36, 3.45]}, "next_atom_beyond_those_A": 3.83, "Voronoi_volume_A3": 16.0, "from_the_nearest_Cu_site_A": 0.73, "Bader_charge_e": 1.61}, "emptiest_Cu_site_before_it_was_emptied": {"height_A": 0.7, "neighbours_A": {"Cu": [2.4, 2.43, 2.52, 2.53, 2.53, 2.53, 2.53, 2.54, 2.54, 2.6, 2.6]}, "next_atom_beyond_those_A": 3.49, "Voronoi_volume_A3": 11.8}, "nearest_atom_to_that_site_now_A": 1.77, "Zr_to_that_A": 1.77, "over_the_lowest_form_eV": {"r²SCAN": 0.12}}, {"form": "C", "Zr": {"height_A": 0.91, "neighbours_A": {"Cu": [2.53, 2.59, 2.69, 2.71, 2.72, 2.73, 2.77, 2.78, 2.79, 2.99, 3.01, 3.04, 3.17, 3.27, 3.32]}, "next_atom_beyond_those_A": 3.83, "Voronoi_volume_A3": 15.3, "from_the_nearest_Cu_site_A": 0.54, "Bader_charge_e": 1.61}, "emptiest_Cu_site_before_it_was_emptied": {"height_A": 0.37, "neighbours_A": {"Cu": [2.41, 2.41, 2.42, 2.42, 2.45, 2.46, 2.46, 2.52, 2.52, 2.53, 2.53]}, "next_atom_beyond_those_A": 3.28, "Voronoi_volume_A3": 11.0}, "nearest_atom_to_that_site_now_A": 1.99, "Zr_to_that_A": 1.99, "over_the_lowest_form_eV": {"r²SCAN": 0.31}}, {"form": "D", "Zr": {"height_A": 1.02, "neighbours_A": {"Cu": [2.53, 2.59, 2.64, 2.72, 2.75, 2.76, 2.85, 2.88, 2.89, 2.92, 2.93, 3.0, 3.02]}, "next_atom_beyond_those_A": 3.47, "Voronoi_volume_A3": 16.0, "from_the_nearest_Cu_site_A": 0.46, "Bader_charge_e": 1.62}, "emptiest_Cu_site_before_it_was_emptied": {"height_A": 1.18, "neighbours_A": {"Cu": [2.43, 2.46, 2.46, 2.53, 2.53, 2.57, 2.57, 2.66, 2.66, 2.76, 2.82, 2.82, 2.94]}, "next_atom_beyond_those_A": 3.51, "Voronoi_volume_A3": 12.3}, "nearest_atom_to_that_site_now_A": 2.1, "Zr_to_that_A": 2.1, "over_the_lowest_form_eV": {"r²SCAN": 0.51}}, {"form": "E", "Zr": {"height_A": 0.4, "neighbours_A": {"Cu": [2.55, 2.55, 2.57, 2.57, 2.58, 2.59, 2.6, 2.6, 2.64, 2.67, 2.67]}, "next_atom_beyond_those_A": 3.15, "Voronoi_volume_A3": 12.8, "from_the_nearest_Cu_site_A": 0.08, "Bader_charge_e": 1.48}, "emptiest_Cu_site_before_it_was_emptied": {"height_A": 3.41, "neighbours_A": {"Cu": [2.43, 2.43, 2.43, 2.51, 2.51, 2.53, 2.53, 2.55, 2.55, 2.66, 2.66, 2.71]}, "next_atom_beyond_those_A": 3.28, "Voronoi_volume_A3": 11.5}, "nearest_atom_to_that_site_now_A": 2.19, "Zr_to_that_A": 4.09, "over_the_lowest_form_eV": {"r²SCAN": 1.95}}], "lowest_form_over_the_lowest_state_of_Zr_here_eV": {"r²SCAN": 0.32, "PBEsol": 0.4, "RPBE": 0.35}, "main_hops": [{"hop": 1, "between_forms": ["D", "D"], "atoms_that_move_A": [["Zr", 1.66]], "Zr_at_the_top": {"height_A": 0.96, "neighbours_A": {"Cu": [2.46, 2.6, 2.66, 2.7, 2.74, 2.74, 3.01, 3.01, 3.05, 3.06, 3.11, 3.12]}, "next_atom_beyond_those_A": 3.37, "Voronoi_volume_A3": 16.9, "Bader_charge_e": 1.64}, "top_over_its_two_ends_eV": {"r²SCAN": [0.17, 0.17]}, "top_over_the_lowest_form_eV": {"r²SCAN": 0.67}}, {"hop": 2, "between_forms": ["D", "B"], "atoms_that_move_A": [["Cu", 2.46], ["Cu", 2.35]], "Cu_at_the_top": {"height_A": 0.55, "neighbours_A": {"Cu": [2.35, 2.37, 2.44, 2.45, 2.51, 2.59, 2.67, 2.83, 2.88], "Zr": [2.63]}, "next_atom_beyond_those_A": 3.08, "Voronoi_volume_A3": 12.9, "Bader_charge_e": -0.12}, "top_over_its_two_ends_eV": {"r²SCAN": [0.28, 0.67]}, "top_over_the_lowest_form_eV": {"r²SCAN": 0.78}}, {"hop": 3, "between_forms": ["E", "one that isn't listed"], "atoms_that_move_A": [["Cu", 2.05], ["Zr", 1.44]], "Zr_at_the_top": {"height_A": 0.58, "neighbours_A": {"Cu": [2.53, 2.55, 2.58, 2.61, 2.61, 2.63, 2.64, 2.64, 2.64, 2.65, 2.65]}, "next_atom_beyond_those_A": 3.07, "Voronoi_volume_A3": 13.0, "Bader_charge_e": 1.49}, "top_over_the_lowest_form_eV": {"r²SCAN": 1.98}}, {"hop": 4, "between_forms": ["C", "E"], "atoms_that_move_A": [["Cu", 2.58], ["Zr", 1.91]], "Zr_at_the_top": {"height_A": 0.45, "neighbours_A": {"Cu": [2.54, 2.55, 2.55, 2.56, 2.59, 2.62, 2.63, 2.63, 2.69, 2.74, 2.75, 3.15, 3.15]}, "next_atom_beyond_those_A": 3.62, "Voronoi_volume_A3": 13.2, "Bader_charge_e": 1.5}, "top_over_its_two_ends_eV": {"r²SCAN": [1.74, 0.11]}, "top_over_the_lowest_form_eV": {"r²SCAN": 2.05}}], "lowest_route_along_[1-10]": {"hops_in_a_repeat": 3, "repeat_A": {"[1-10]": 2.53, "[11-2]": 0.0}, "highest_hop": 2, "migration_barrier_eV": {"r²SCAN": 0.78, "PBEsol": 0.84, "RPBE": 0.64}}, "lowest_route_along_[11-2]": {"hops_in_a_repeat": 24, "repeat_A": {"[1-10]": 0.0, "[11-2]": 13.14}, "highest_hop": 4, "migration_barrier_eV": {"r²SCAN": 2.05, "PBEsol": 2.07, "RPBE": 1.67}}}, {"defect": "Zr as an interstitial, or on a site beside an interstitial Cu atom", "searched": {"PET-MAD": {"starts": 278, "forms": 93, "paths": 1647}, "r²SCAN": {"forms": 11, "paths": 7, "further_tops_looked_at": 1}}, "forms": [{"form": "A", "Zr": {"height_A": 1.03, "neighbours_A": {"Cu": [2.61, 2.63, 2.69, 2.71, 2.72, 2.75, 2.76, 2.76, 2.8, 2.89, 2.93, 2.94, 2.98, 3.02, 3.07]}, "next_atom_beyond_those_A": 3.86, "Voronoi_volume_A3": 14.5, "from_the_nearest_Cu_site_A": 0.14, "Bader_charge_e": 1.6}, "Cu_atom_farthest_off_a_site": {"height_A": 0.06, "neighbours_A": {"Cu": [2.17, 2.26, 2.3, 2.38, 2.45, 2.53, 2.53, 2.61, 2.67], "Zr": [2.8]}, "next_atom_beyond_those_A": 3.17, "Voronoi_volume_A3": 11.1, "from_the_nearest_Cu_site_A": 1.21}, "Zr_to_that_A": 2.8, "host_atoms_well_off_their_sites": 2, "over_the_lowest_form_eV": {"r²SCAN": 0.0}}, {"form": "B", "Zr": {"height_A": 0.57, "neighbours_A": {"Cu": [2.61, 2.61, 2.65, 2.66, 2.67, 2.68, 2.71, 2.73, 2.76, 2.79, 2.8, 2.8]}, "next_atom_beyond_those_A": 3.34, "Voronoi_volume_A3": 14.3, "from_the_nearest_Cu_site_A": 0.29, "Bader_charge_e": 1.59}, "Cu_atom_farthest_off_a_site": {"height_A": 0.2, "neighbours_A": {"Cu": [2.21, 2.23, 2.33, 2.34, 2.38, 2.45, 2.46, 2.69, 2.82], "Zr": [2.68]}, "next_atom_beyond_those_A": 3.29, "Voronoi_volume_A3": 11.1, "from_the_nearest_Cu_site_A": 1.35}, "Zr_to_that_A": 2.68, "host_atoms_well_off_their_sites": 2, "over_the_lowest_form_eV": {"r²SCAN": 0.58}}, {"form": "C", "Zr": {"height_A": 0.49, "neighbours_A": {"Cu": [2.6, 2.61, 2.63, 2.66, 2.66, 2.67, 2.73, 2.75, 2.8, 2.8, 2.81, 2.84]}, "next_atom_beyond_those_A": 3.36, "Voronoi_volume_A3": 14.4, "from_the_nearest_Cu_site_A": 1.28, "Bader_charge_e": 1.59}, "Cu_atom_farthest_off_a_site": {"height_A": 0.14, "neighbours_A": {"Cu": [2.22, 2.22, 2.32, 2.35, 2.39, 2.45, 2.46, 2.63, 2.86], "Zr": [2.67]}, "next_atom_beyond_those_A": 3.32, "Voronoi_volume_A3": 11.1, "from_the_nearest_Cu_site_A": 1.4}, "Zr_to_that_A": 2.67, "host_atoms_well_off_their_sites": 5, "over_the_lowest_form_eV": {"r²SCAN": 0.61}}, {"form": "D", "Zr": {"height_A": 0.25, "neighbours_A": {"Cu": [2.53, 2.54, 2.59, 2.59, 2.6, 2.6, 2.65, 2.65, 2.66, 2.77, 2.79, 2.94, 3.07]}, "next_atom_beyond_those_A": 3.53, "Voronoi_volume_A3": 13.2, "from_the_nearest_Cu_site_A": 0.38, "Bader_charge_e": 1.53}, "Cu_atom_farthest_off_a_site": {"height_A": 0.14, "neighbours_A": {"Cu": [2.2, 2.28, 2.41, 2.42, 2.42, 2.44, 2.5, 2.6, 2.75]}, "next_atom_beyond_those_A": 2.94, "Voronoi_volume_A3": 11.4, "from_the_nearest_Cu_site_A": 1.21}, "Zr_to_that_A": 2.94, "host_atoms_well_off_their_sites": 2, "over_the_lowest_form_eV": {"r²SCAN": 1.32}}], "lowest_form_over_the_lowest_state_of_Zr_here_eV": {"r²SCAN": 0.82, "PBEsol": 0.88, "RPBE": 0.74}, "main_hops": [{"hop": 1, "between_forms": ["C", "B"], "atoms_that_move_A": [["Cu", 2.17], ["Cu", 2.16], ["Zr", 1.32], ["Cu", 1.09]], "Zr_at_the_top": {"height_A": 0.48, "neighbours_A": {"Cu": [2.65, 2.66, 2.66, 2.67, 2.72, 2.74, 2.81, 2.81, 3.02, 3.02, 3.08, 3.14, 3.16, 3.27]}, "next_atom_beyond_those_A": 3.73, "Voronoi_volume_A3": 16.5, "Bader_charge_e": 1.64}, "top_over_its_two_ends_eV": {"r²SCAN": [0.57, 0.6]}, "top_over_the_lowest_form_eV": {"r²SCAN": 1.19}}, {"hop": 2, "between_forms": ["B", "C"], "atoms_that_move_A": [["Cu", 2.33], ["Cu", 1.21], ["Zr", 1.21], ["Cu", 1.21]], "Zr_at_the_top": {"height_A": 0.54, "neighbours_A": {"Cu": [2.54, 2.6, 2.61, 2.61, 2.63, 2.7, 2.71, 2.72, 2.72, 2.8, 2.8, 2.8]}, "next_atom_beyond_those_A": 3.42, "Voronoi_volume_A3": 13.9, "Bader_charge_e": 1.58}, "top_over_its_two_ends_eV": {"r²SCAN": [0.6, 0.57]}, "top_over_the_lowest_form_eV": {"r²SCAN": 1.19}}, {"hop": 3, "between_forms": ["A", "D"], "atoms_that_move_A": [["Zr", 3.86], ["Cu", 3.09], ["Cu", 3.09], ["Cu", 2.16]], "Zr_at_the_top": {"height_A": 0.07, "neighbours_A": {"Cu": [2.34, 2.39, 2.45, 2.63, 2.64, 2.7, 2.79, 2.91, 2.91]}, "next_atom_beyond_those_A": 3.01, "Voronoi_volume_A3": 14.2, "Bader_charge_e": 1.5}, "top_over_its_two_ends_eV": {"r²SCAN": [4.15, 2.84]}, "top_over_the_lowest_form_eV": {"r²SCAN": 4.15}}], "lowest_route_along_[1-10]": {"hops_in_a_repeat": 2, "repeat_A": {"[1-10]": 2.53, "[11-2]": 0.0}, "highest_hop": 2}, "lowest_route_along_[11-2]": {"hops_in_a_repeat": 7, "repeat_A": {"[1-10]": 2.53, "[11-2]": 13.14}, "highest_hop": 3, "migration_barrier_eV": {"r²SCAN": 4.15, "PBEsol": 4.33, "RPBE": 3.62}}}], "result": {"in the perfect crystal": {"carried_in_r²SCAN_by": "Zr in place of Cu, with one Cu vacancy", "activation_energy_eV": {"r²SCAN": 1.56, "PBEsol": 1.67, "RPBE": 1.38}}, "along [1-10]": {"carried_in_r²SCAN_by": "Zr in place of Cu, with one Cu vacancy", "activation_energy_eV": {"r²SCAN": 1.1, "PBEsol": 1.25, "RPBE": 0.98}}, "along [11-2]": {"carried_in_r²SCAN_by": "Zr in place of Cu, with one Cu vacancy", "activation_energy_eV": {"r²SCAN": 2.37, "PBEsol": 2.47, "RPBE": 2.01}}, "segregation_energy_eV_negative_if_bound": {"r²SCAN": -0.8, "PBEsol": -0.81, "RPBE": -0.65}, "easiest_top_over_the_lowest_state_in_the_perfect_crystal_eV": {"r²SCAN": 0.3, "PBEsol": 0.44, "RPBE": 0.33}, "easiest_direction_less_the_perfect_crystal_eV": {"r²SCAN": -0.45, "PBEsol": -0.43, "RPBE": -0.4}, "agreement": "The methods agree on the sign. In r²SCAN, PBEsol and RPBE the activation energy is lower along the boundary. They span 0.05 eV, or 11% of the largest.", "with_the_segregation_energy_counted": {"about": "That difference plus the segregation energy is the change in the activation energy of the flux of Zr, while it's dilute and in equilibrium with the perfect crystal. A strongly bound one soon fills its sites, and then gains less.", "easiest_direction_less_the_perfect_crystal_eV": {"r²SCAN": -1.26, "PBEsol": -1.24, "RPBE": -1.05}, "agreement": "The methods agree on the sign. In r²SCAN, PBEsol and RPBE that flux has a lower activation energy along the boundary. They span 0.21 eV, or 17% of the largest."}, "log10_rates": {"about": "The common logarithm of (kT/h) exp(−E/kT), per second, with that activation energy as E. The prefactor is assumed, and entropies and correlation are left out, so it may be off by a few powers of ten.", "at_100_C": {"easiest direction": {"r²SCAN": -2.0, "PBEsol": -4.0, "RPBE": -0.3, "spread": 3.7}, "perfect crystal": {"r²SCAN": -8.2, "PBEsol": -9.7, "RPBE": -5.7, "spread": 4.0}}, "at_400_C": {"easiest direction": {"r²SCAN": 4.9, "PBEsol": 3.8, "RPBE": 5.8, "spread": 2.0}, "perfect crystal": {"r²SCAN": 1.5, "PBEsol": 0.6, "RPBE": 2.8, "spread": 2.2}}}}, "structures": {"of": "Zr in place of Cu, with one Cu vacancy, at the boundary, relaxed in r²SCAN", "cell_A": [[7.5851, 0.0, 0.0], [0.0, 13.1378, 0.0], [0.0, 6.1468, 25.0538]], "boundary_at_z_A": 12.53, "symbols": "Cu Cu Cu Cu Cu Cu Cu Cu Cu Cu Cu Cu Cu Cu Cu Cu Cu Cu Cu Cu Cu Cu Cu Cu Cu Cu Cu Cu Cu Cu Cu Cu Cu Cu Cu Cu Cu Cu Cu Cu Cu Cu Cu Cu Cu Cu Cu Cu Cu Cu Cu Cu Cu Cu Cu Cu Cu Cu Cu Cu Cu Cu Cu Cu Cu Cu Cu Cu Cu Cu Cu Cu Cu Cu Cu Cu Cu Cu Cu Cu Cu Cu Cu Cu Cu Cu Cu Cu Cu Cu Cu Cu Cu Cu Cu Cu Cu Cu Cu Cu Cu Cu Cu Cu Cu Cu Cu Cu Cu Cu Cu Cu Cu Cu Cu Cu Cu Cu Cu Cu Cu Cu Cu Cu Cu Cu Cu Cu Cu Cu Cu Cu Cu Cu Cu Cu Cu Cu Cu Cu Cu Cu Cu Cu Cu Cu Cu Cu Cu Cu Cu Cu Cu Cu Cu Cu Cu Cu Cu Cu Cu Cu Cu Cu Cu Cu Cu Cu Cu Cu Cu Cu Cu Cu Cu Cu Cu Cu Cu Cu Cu Cu Cu Cu Cu Cu Cu Cu Cu Cu Cu Cu Cu Cu Cu Cu Cu Cu Cu Cu Cu Cu Cu Cu Cu Cu Cu Cu Cu Cu Cu Cu Cu Cu Zr", "lowest_form_A": [[1.9, 10.55, 0.31], [0.63, 3.9, 0.61], [0.63, 8.4, 0.72], [0.63, 12.74, 0.75], [1.9, 6.12, 0.78], [1.9, 1.79, 0.84], [0.63, 15.67, 23.06], [1.9, 9.43, 23.23], [0.63, 18.06, 23.55], [0.63, 11.55, 23.76], [1.9, 13.73, 23.87], [0.63, 7.41, 23.9], [4.42, 10.55, 0.31], [3.16, 3.9, 0.61], [3.16, 8.4, 0.72], [3.16, 12.74, 0.75], [4.42, 6.12, 0.78], [4.42, 1.79, 0.84], [3.16, 15.67, 23.06], [4.42, 9.43, 23.23], [3.16, 18.06, 23.55], [3.16, 11.55, 23.76], [4.42, 13.73, 23.87], [3.16, 7.41, 23.9], [6.95, 10.55, 0.31], [5.69, 3.9, 0.61], [5.69, 8.4, 0.72], [5.69, 12.74, 0.75], [6.95, 6.12, 0.78], [6.95, 1.79, 0.84], [5.69, 15.67, 23.06], [6.95, 9.43, 23.23], [5.69, 18.06, 23.55], [5.69, 11.55, 23.76], [6.95, 13.73, 23.87], [5.69, 7.41, 23.9], [0.63, 9.94, 2.61], [1.9, 12.07, 2.76], [1.9, 7.7, 2.76], [1.9, 3.33, 2.79], [0.63, 5.48, 2.81], [0.63, 1.12, 2.84], [1.9, 9.22, 4.75], [0.64, 11.38, 4.8], [0.64, 7.01, 4.81], [1.9, 13.57, 4.85], [0.64, 2.62, 4.88], [1.9, 4.8, 4.88], [0.64, 8.51, 6.84], [1.9, 10.68, 6.87], [0.64, 12.89, 6.86], [1.9, 6.32, 6.87], [1.9, 1.92, 6.97], [0.64, 4.1, 6.96], [1.91, 12.21, 8.84], [1.9, 7.84, 8.92], [0.64, 9.97, 8.98], [0.64, 5.63, 8.91], [0.67, 14.37, 9.07], [1.91, 3.38, 9.08], [0.68, 11.6, 10.82], [0.64, 7.19, 10.95], [1.91, 4.95, 10.92], [1.91, 9.41, 11.2], [0.6, 16.0, 11.36], [1.9, 11.4, 12.9], [0.65, 5.53, 12.88], [1.91, 7.74, 13.04], [0.57, 9.73, 13.76], [1.91, 3.45, 13.58], [0.67, 12.68, 14.65], [1.9, 6.05, 14.87], [0.67, 15.06, 15.2], [1.91, 8.43, 15.4], [1.9, 10.85, 15.79], [0.65, 4.26, 15.92], [1.9, 13.37, 16.68], [0.64, 6.81, 16.86], [0.64, 9.24, 17.39], [1.9, 15.76, 17.33], [0.64, 11.62, 17.91], [1.9, 5.04, 18.01], [0.64, 14.11, 18.74], [1.9, 7.58, 18.9], [0.64, 16.53, 19.41], [1.9, 9.96, 19.44], [1.9, 12.37, 19.95], [0.64, 5.8, 20.05], [1.9, 14.92, 20.82], [0.64, 8.36, 21.04], [0.63, 10.76, 21.46], [1.9, 17.25, 21.5], [0.63, 13.15, 21.9], [1.9, 6.51, 22.04], [3.16, 9.94, 2.61], [4.42, 12.07, 2.76], [4.43, 7.7, 2.76], [4.43, 3.32, 2.79], [3.16, 5.48, 2.81], [3.16, 1.12, 2.84], [4.43, 9.22, 4.75], [3.16, 11.38, 4.8], [3.16, 7.01, 4.81], [4.43, 13.57, 4.85], [3.16, 2.62, 4.88], [4.43, 4.8, 4.88], [3.16, 8.51, 6.84], [4.43, 10.68, 6.87], [3.17, 12.89, 6.86], [4.43, 6.32, 6.87], [4.42, 1.92, 6.96], [3.16, 4.1, 6.96], [4.43, 12.21, 8.86], [4.43, 7.83, 8.91], [3.17, 9.97, 8.98], [3.17, 5.63, 8.91], [3.14, 14.37, 9.08], [4.44, 3.38, 9.08], [3.14, 11.6, 10.82], [3.18, 7.19, 10.95], [4.45, 13.71, 10.98], [4.46, 4.99, 10.91], [4.43, 9.44, 11.25], [3.22, 16.01, 11.36], [4.41, 11.83, 12.82], [3.16, 5.53, 12.88], [4.45, 7.72, 13.05], [4.46, 14.4, 13.24], [3.24, 9.74, 13.77], [4.43, 3.62, 13.76], [3.14, 12.68, 14.65], [4.43, 6.05, 14.88], [3.14, 15.06, 15.2], [4.46, 8.42, 15.41], [4.44, 10.86, 15.81], [3.16, 4.26, 15.92], [4.42, 13.38, 16.68], [3.17, 6.81, 16.86], [3.17, 9.24, 17.39], [4.42, 15.77, 17.34], [3.16, 11.62, 17.91], [4.42, 5.05, 18.02], [3.16, 14.11, 18.74], [4.43, 7.58, 18.91], [3.16, 16.53, 19.41], [4.42, 9.97, 19.44], [4.43, 12.37, 19.95], [3.16, 5.8, 20.05], [4.43, 14.92, 20.82], [3.16, 8.36, 21.04], [3.16, 10.76, 21.46], [4.42, 17.25, 21.5], [3.16, 13.15, 21.9], [4.42, 6.51, 22.04], [5.69, 9.94, 2.62], [6.95, 12.07, 2.76], [6.96, 7.7, 2.76], [6.96, 3.33, 2.79], [5.69, 5.48, 2.81], [5.69, 1.12, 2.84], [6.96, 9.22, 4.75], [5.69, 11.38, 4.8], [5.69, 7.01, 4.81], [6.96, 13.57, 4.85], [5.69, 2.62, 4.88], [6.96, 4.8, 4.88], [5.69, 8.51, 6.84], [6.96, 10.68, 6.87], [5.7, 12.88, 6.86], [6.96, 6.32, 6.87], [6.97, 1.92, 6.95], [5.69, 4.09, 6.96], [6.96, 12.21, 8.86], [6.96, 7.83, 8.91], [5.7, 9.96, 8.97], [5.7, 5.63, 8.89], [5.7, 14.38, 8.97], [6.96, 3.38, 9.08], [5.7, 11.54, 10.82], [5.7, 7.22, 10.94], [6.96, 13.71, 10.98], [6.95, 4.99, 10.91], [6.98, 9.44, 11.25], [5.7, 15.93, 11.46], [6.99, 11.83, 12.82], [5.7, 5.54, 12.88], [6.95, 7.72, 13.05], [6.96, 14.4, 13.24], [5.7, 9.88, 13.67], [6.96, 3.62, 13.76], [5.7, 12.69, 14.68], [6.96, 6.06, 14.88], [5.7, 15.09, 15.28], [6.94, 8.43, 15.41], [6.95, 10.86, 15.81], [5.7, 4.29, 15.96], [6.97, 13.38, 16.68], [5.7, 6.81, 16.88], [5.7, 9.24, 17.41], [6.97, 15.77, 17.35], [5.69, 11.63, 17.92], [6.96, 5.05, 18.02], [5.69, 14.12, 18.74], [6.96, 7.58, 18.91], [5.69, 16.54, 19.4], [6.96, 9.97, 19.45], [6.95, 12.37, 19.95], [5.69, 5.8, 20.05], [6.96, 14.92, 20.82], [5.69, 8.36, 21.04], [5.69, 10.76, 21.46], [6.95, 17.25, 21.5], [5.69, 13.16, 21.9], [6.95, 6.51, 22.04], [1.92, 13.87, 12.29]], "top_of_the_easiest_route_A": [[1.9, 10.55, 0.31], [0.63, 3.9, 0.61], [0.63, 8.4, 0.72], [0.63, 12.74, 0.75], [1.9, 6.12, 0.78], [1.9, 1.79, 0.84], [0.63, 15.67, 23.06], [1.9, 9.43, 23.23], [0.63, 18.06, 23.55], [0.63, 11.55, 23.76], [1.9, 13.73, 23.87], [0.63, 7.41, 23.9], [4.42, 10.55, 0.31], [3.16, 3.9, 0.61], [3.16, 8.4, 0.72], [3.16, 12.74, 0.75], [4.42, 6.12, 0.78], [4.42, 1.79, 0.84], [3.16, 15.67, 23.06], [4.42, 9.43, 23.23], [3.16, 18.06, 23.55], [3.16, 11.55, 23.76], [4.42, 13.73, 23.87], [3.16, 7.41, 23.9], [6.95, 10.55, 0.31], [5.69, 3.9, 0.61], [5.69, 8.4, 0.72], [5.69, 12.74, 0.75], [6.95, 6.12, 0.78], [6.95, 1.79, 0.84], [5.69, 15.67, 23.06], [6.95, 9.43, 23.23], [5.69, 18.06, 23.55], [5.69, 11.55, 23.76], [6.95, 13.73, 23.87], [5.69, 7.41, 23.9], [0.63, 9.91, 2.62], [1.9, 12.04, 2.74], [1.9, 7.68, 2.76], [1.9, 3.3, 2.78], [0.63, 5.46, 2.8], [0.63, 1.09, 2.83], [1.9, 9.17, 4.74], [0.63, 11.33, 4.78], [0.63, 6.96, 4.81], [1.9, 13.52, 4.84], [0.63, 2.58, 4.85], [1.9, 4.76, 4.86], [0.63, 8.44, 6.82], [1.89, 10.61, 6.84], [0.62, 12.8, 6.86], [1.89, 6.24, 6.87], [1.89, 1.86, 6.91], [0.63, 4.04, 6.92], [1.89, 12.09, 8.87], [1.89, 7.74, 8.89], [0.63, 9.88, 8.92], [0.63, 5.54, 8.92], [0.61, 14.28, 8.94], [1.89, 3.31, 9.0], [0.62, 11.37, 10.86], [0.63, 7.08, 10.92], [1.83, 13.54, 10.94], [1.9, 4.8, 10.95], [1.9, 9.3, 11.12], [0.64, 15.73, 11.18], [1.89, 11.8, 12.87], [0.57, 5.63, 12.87], [1.87, 7.79, 13.02], [2.65, 14.1, 13.07], [0.62, 9.87, 13.61], [0.7, 12.75, 14.7], [1.9, 6.08, 14.86], [0.69, 15.08, 15.32], [1.91, 8.48, 15.35], [1.9, 10.85, 15.82], [0.62, 4.31, 15.96], [1.93, 13.4, 16.75], [0.63, 6.85, 16.83], [0.64, 9.25, 17.38], [1.93, 15.8, 17.37], [0.66, 11.62, 17.93], [1.89, 5.1, 18.03], [0.66, 14.14, 18.78], [1.9, 7.6, 18.89], [0.65, 16.57, 19.43], [1.91, 9.97, 19.43], [1.92, 12.37, 19.95], [0.63, 5.82, 20.07], [1.91, 14.94, 20.84], [0.64, 8.37, 21.03], [0.64, 10.76, 21.46], [1.9, 17.27, 21.51], [0.65, 13.16, 21.9], [1.9, 6.52, 22.05], [3.16, 9.91, 2.62], [4.42, 12.04, 2.74], [4.42, 7.68, 2.76], [4.42, 3.3, 2.78], [3.16, 5.46, 2.8], [3.16, 1.09, 2.83], [4.42, 9.17, 4.74], [3.16, 11.33, 4.78], [3.16, 6.96, 4.81], [4.42, 13.52, 4.84], [3.16, 2.58, 4.85], [4.42, 4.76, 4.86], [3.16, 8.44, 6.82], [4.42, 10.62, 6.86], [3.16, 12.8, 6.86], [4.43, 6.25, 6.88], [4.42, 1.86, 6.91], [3.16, 4.04, 6.92], [4.42, 12.11, 8.9], [4.43, 7.74, 8.9], [3.16, 9.89, 8.93], [3.16, 5.53, 8.91], [3.16, 14.27, 8.97], [4.42, 3.3, 8.98], [3.17, 11.42, 10.87], [3.16, 7.1, 10.9], [4.41, 13.62, 11.13], [4.41, 4.75, 10.96], [4.42, 9.28, 11.11], [3.17, 15.73, 11.12], [4.41, 11.9, 12.9], [3.18, 5.7, 12.83], [4.44, 7.79, 13.02], [4.64, 15.51, 13.22], [3.17, 9.88, 13.64], [3.2, 12.61, 14.83], [4.4, 6.09, 14.87], [3.28, 15.04, 15.32], [4.44, 8.49, 15.35], [4.49, 10.87, 15.82], [3.17, 4.3, 16.0], [4.5, 13.38, 16.77], [3.16, 6.85, 16.84], [3.18, 9.24, 17.38], [4.46, 15.8, 17.39], [3.19, 11.62, 17.92], [4.43, 5.1, 18.05], [3.19, 14.14, 18.78], [4.43, 7.6, 18.89], [3.17, 16.57, 19.42], [4.44, 9.97, 19.44], [4.44, 12.37, 19.95], [3.16, 5.83, 20.07], [4.44, 14.94, 20.84], [3.16, 8.37, 21.03], [3.17, 10.76, 21.46], [4.43, 17.27, 21.51], [3.17, 13.16, 21.9], [4.42, 6.52, 22.05], [5.69, 9.91, 2.62], [6.95, 12.04, 2.74], [6.95, 7.68, 2.76], [6.95, 3.3, 2.78], [5.69, 5.46, 2.8], [5.69, 1.09, 2.83], [6.95, 9.17, 4.74], [5.69, 11.33, 4.79], [5.69, 6.96, 4.81], [6.95, 13.52, 4.84], [5.68, 2.58, 4.85], [6.95, 4.76, 4.86], [5.69, 8.45, 6.83], [6.95, 10.61, 6.84], [5.68, 12.81, 6.87], [6.94, 6.25, 6.88], [6.94, 1.86, 6.9], [5.68, 4.04, 6.91], [6.94, 12.09, 8.87], [6.94, 7.74, 8.91], [5.68, 9.89, 8.94], [5.69, 5.52, 8.94], [5.67, 14.28, 8.98], [6.96, 3.31, 8.98], [5.67, 11.39, 10.9], [5.68, 7.04, 10.95], [6.92, 13.54, 10.96], [6.96, 4.78, 10.96], [6.94, 9.27, 11.11], [5.76, 15.75, 11.11], [6.96, 11.91, 12.87], [5.63, 5.52, 12.89], [6.91, 7.77, 13.02], [7.17, 14.45, 13.18], [5.69, 9.91, 13.61], [6.85, 3.65, 13.79], [5.72, 12.79, 14.71], [6.93, 6.09, 14.87], [5.78, 15.12, 15.33], [6.96, 8.5, 15.35], [6.98, 10.91, 15.78], [5.68, 4.33, 15.99], [6.99, 13.39, 16.75], [5.69, 6.85, 16.84], [5.71, 9.25, 17.38], [6.98, 15.81, 17.4], [5.73, 11.61, 17.95], [6.95, 5.1, 18.04], [5.72, 14.14, 18.79], [6.96, 7.59, 18.89], [5.7, 16.57, 19.43], [6.97, 9.96, 19.45], [6.98, 12.37, 19.96], [5.69, 5.83, 20.08], [6.97, 14.94, 20.85], [5.69, 8.37, 21.03], [5.7, 10.76, 21.46], [6.96, 17.27, 21.51], [5.7, 13.16, 21.9], [6.95, 6.52, 22.05], [2.01, 3.48, 13.52]]}, "notes_on_the_results": {"doubts": ["For Zr in place of Cu, with one Cu vacancy, at the boundary: the host can rebuild around it into a structure that is 0.36 eV lower in r²SCAN, at the relaxations' settings. That was set aside, so its forms here are only metastable, and a route through rebuilt ones might have a lower top.", "For Zr as an interstitial, or on a site beside an interstitial Cu atom, at the boundary: the host can rebuild around it into a structure that is 0.50 eV lower in r²SCAN, at the relaxations' settings. That was set aside, so its forms here are only metastable, and a route through rebuilt ones might have a lower top.", "For Zr as an interstitial, or on a site beside an interstitial Cu atom, at the boundary: its highest hop along [1-10] moves 4 atoms at once, by 6.0 Å in all, in a cell only 7.6 Å wide, so its barrier may depend on that width.", "For Zr as an interstitial, or on a site beside an interstitial Cu atom, at the boundary: its highest hop along [11-2] moves 4 atoms at once, by 12.2 Å in all, in a cell only 7.6 Å wide, so its barrier may depend on that width."]}, "run_times": ["search for forms and paths on the learned potential PET-MAD, 26 runs (107 to 217 atoms): 3 to 4,413 s each on 8 vCPUs (AMD EPYC, AMD EPYC 9755).", "search for forms and paths on the learned potential PET-MAD, 3 runs (215 to 217 atoms): 76 to 24,426 s each on 16 vCPUs (AMD EPYC 9755).", "force constants on the learned potential PET-MAD, from which DFT's optimiser starts, 27 runs (215 to 217 atoms): 95 to 520 s each on 8 vCPUs (AMD EPYC 9755).", "r²SCAN relaxations of forms, paths and saddles in the DFT code, 34 runs (215 to 217 atoms): 11 to 548 s each on one H100.", "r²SCAN single point, with a search for lower electronic states, in the DFT code, 18 runs (108 to 217 atoms): 33 to 84 s each on one H100.", "PBEsol stresses of the perfect crystal, for its lattice, in the DFT code (1 atoms): 4 s on 16 vCPUs (AMD EPYC).", "PBEsol single point, with a search for lower electronic states, in the DFT code, 8 runs (215 to 217 atoms): 29 to 31 s each on one H100.", "RPBE stresses of the perfect crystal, for its lattice, in the DFT code (1 atoms): 5 s on 16 vCPUs (AMD EPYC).", "RPBE single point, with a search for lower electronic states, in the DFT code, 8 runs (215 to 217 atoms): 31 to 40 s each on one H100.", "r²SCAN single point, with a search for lower electronic states, in the DFT code (216 atoms): 69 s on one H200.", "PBEsol single point, with a search for lower electronic states, in the DFT code (216 atoms): 28 s on one H200.", "RPBE single point, with a search for lower electronic states, in the DFT code (216 atoms): 29 s on one H200.", "r²SCAN relaxations of forms, paths and saddles in the DFT code, 5 runs (107 to 108 atoms): 172 to 325 s each on 8 vCPUs (AMD EPYC 9755, Intel Xeon 6975P-C).", "PBEsol single point, with a search for lower electronic states, in the DFT code, 4 runs (107 to 108 atoms): 311 to 636 s each on 8 vCPUs (AMD EPYC, AMD EPYC 9755).", "RPBE single point, with a search for lower electronic states, in the DFT code, 4 runs (107 to 108 atoms): 339 to 738 s each on 8 vCPUs (AMD EPYC, AMD EPYC 9755).", "r²SCAN single point, with a search for lower electronic states, in the DFT code, 5 runs (107 to 108 atoms): 371 to 861 s each on 16 vCPUs (AMD EPYC, AMD EPYC 9755, Intel Xeon 6975P-C)."]}